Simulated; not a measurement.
{"formula": "Er3Rh3Ga8", "space_group": "Immm", "property": "electric field gradients and quadrupole couplings", "method": {"name": "r²SCAN", "program": "our DFT code", "known_error": "In our tests on 74 crystals, 83 quadrupole couplings of various elements lay typically 10% from the measured ones, and within 25% four times in five, though small ones can be far off."}, "notes": ["The gradients are for atoms at rest. Vzz is the tensor's principal value of largest size. A coupling is the size of eQVzz/h, for the isotope's tabulated quadrupole moment Q (Stone, IAEA, INDC(NDS)-0833, 2021). A site's number counts its element's sites in the structure's order.", "In our tests on five metals of lanthanides with 4f in the core, each relaxed in both codes, our DFT code's and VASP's gradients at atoms other than the lanthanide and Pt differed by up to a quarter, and small ones and their asymmetries by more.", "Any hyperfine field from the 4f moments of Er is left out.", "The remaining notes are on the crystal's structure and ground state.", "Er is calculated as trivalent, with its 4f electrons held in the core, so their moment and levels are left out. Its PAW file is pslibrary's, regenerated with an added f projector that was set by agreement with VASP."], "caution": "Some of these results are doubtful; see the notes after them.", "structure": {"cell": {"a": 4.141, "b": 9.682, "c": 12.225}, "sites": [["Er", "2a", 0, 0, 0], ["Er", "4i", 0, 0, 0.3313], ["Rh", "2d", 0.5, 0, 0.5], ["Rh", "4h", 0, 0.223, 0.5], ["Ga", "8l", 0, 0.2826, 0.1229], ["Ga", "8l", 0, 0.3701, 0.3293]], "relaxed_in": "r²SCAN", "starting_structure": "a calculated one from the Materials Project"}, "values": {"sites": {"Er1": {"Vzz_1e21_V_per_m2": null}, "Er2": {"Vzz_1e21_V_per_m2": null}, "Rh1": {"Vzz_1e21_V_per_m2": -5.05, "asymmetry": 0.25}, "Rh2": {"Vzz_1e21_V_per_m2": -2.01, "asymmetry": 0.35}, "Ga1": {"Vzz_1e21_V_per_m2": -3.03, "asymmetry": 0.78, "Vzz_axis": "along a", "isotope": "69Ga", "quadrupole_coupling_size_MHz": 12.5, "highest_NQR_line_MHz": 6.87}, "Ga2": {"Vzz_1e21_V_per_m2": -5.85, "asymmetry": 0.48, "Vzz_axis": "towards a neighbouring Rh", "isotope": "69Ga", "quadrupole_coupling_size_MHz": 24.2, "highest_NQR_line_MHz": 12.6}}}, "ground_state": {"method": "r²SCAN", "program": "our DFT code", "energy_above_hull_meV_per_atom": 39, "magnetic_order_without_4f_moments": "none"}, "notes_on_the_results": {"notes": ["In 10²¹ V/m², Vzz comes out as −5.28 (asymmetry 0.43) at Er1 and +7.74 (asymmetry 0.92) at Er2. That isn't given as a value, since the 4f electrons are frozen as a round shell, which leaves out their own gradient.", "By Löwdin's projections, Ga1's p orbital along the axis of Vzz holds 0.78 electrons, and the two across it 0.75 each on average; Ga2's p orbital along the axis of Vzz holds 0.82 electrons, and the two across it 0.73 each on average. These counts move charge from anions to cations, so they compare only between sites with like neighbours, and to about 0.03 electron. In our tests an imbalance of under 0.2 electron followed the gradient poorly.", "At Rh1 and Rh2, a coarser mesh of k-points may change the gradient by up to a quarter, or by 0.04 × 10²¹ V/m² where it is small.", "Where the asymmetry is near 1, Vzz's sign and axis say little."]}, "run_times": {"this_property": ["Our DFT code, r²SCAN single point with electric field gradients, 2 runs (14 atoms): 17 s (375 k-points) and 28 s (768 k-points) on 16 vCPUs (AMD EPYC).", "Our DFT code, r²SCAN single point (14 atoms, 375 k-points): 29 s on 16 vCPUs (AMD EPYC).", "Together these used 20 vCPU-minutes."]}}